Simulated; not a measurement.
{"formula": "BaCo(PO4)2", "space_group": "C2/m", "property": "effective masses", "method": {"name": "r²SCAN+U without spin–orbit coupling or phonons, as the bare bands' conductivity masses, averaged over each edge's carriers at 300 K", "program": "The DFT code and BoltzTraP2 26.3.1"}, "notes": ["A carrier's mass is the harmonic mean over directions.", "The distance to the next band is the least at one k-point, among the states within 0.1 eV of the edge.", "The moments are held in their order, which a real crystal may have lost at 300 K. Another order, even of nearly the same energy, can halve or double a heavy mass.", "Values are capped at 50 mₑ. A heavier mass is only rough, and the interpolation's noise can make it far too light.", "These masses can depend strongly on the U, and with the same U two codes differed by a quarter in one of our tests. Real carriers in such a crystal may hop as small polarons, which are left out.", "The remaining notes are on the crystal's structure and ground state.", "In our tests on oxides, the gap in r²SCAN with a U missed measured ones by 0.5 eV on average, and was about as often too wide as too narrow.", "r²SCAN+U can choose the wrong magnetic order, or give one to a crystal that really has none."], "caution": "Some of these results are doubtful; see the notes after them.", "values": {"electron_mass_mₑ": 5.6, "electron_masses_by_direction_mₑ": {"along b": 2.6, "along a": 6.5, "normal to the ab plane": "over 50"}, "electron_density_of_states_mass_mₑ": 6.8, "effective_density_of_conduction_states_at_300_K_per_cm3": 4.5e+20, "distance_to_the_next_conduction_band_of_its_spin_eV": 0.59, "hole_mass_mₑ": 2.3, "hole_masses_by_direction_mₑ": {"along b": 1.2, "at 2° from [10−1]": 2.6, "along [101]": 12}, "hole_density_of_states_mass_mₑ": 2.9, "effective_density_of_valence_states_at_300_K_per_cm3": 1.3e+20, "distance_to_the_next_valence_band_of_its_spin_eV": 0.03}, "structure": {"cell": {"a": 7.797, "b": 5.1, "c": 7.704, "beta": 95.92}, "sites": [["Ba", "2a", 0, 0, 0], ["Co", "2c", 0, 0, 0.5], ["P", "4i", 0.3744, 0, 0.6925], ["O", "4i", 0.2332, 0, 0.5372], ["O", "4i", 0.3188, 0, 0.8754], ["O", "8j", 0.0123, 0.2519, 0.3223]], "relaxed_in": "r²SCAN+U (U = 2.3 eV on Co)", "starting_structure": "a guess, made by putting other elements into a structure that a learned potential had relaxed, and scaling its cell"}, "ground_state": {"method": "r²SCAN+U", "program": "dft", "energy_above_hull_meV_per_atom": 79, "magnetic_order": "antiferromagnetic"}, "notes_on_the_results": {"notes": ["Electrons: 2.60 mₑ along b, 6.50 along a and 57000 normal to the ab plane, with a harmonic mean of 5.58. Their density-of-states mass, with all bands and valleys, is 6.83 mₑ. At the edge's own wavevector, the next band of its spin lies 0.65 eV higher. Among the states within 0.1 eV of the edge, that vertical distance falls to about 0.59 eV.", "The gap of these bands, 0.83 eV, is well under HSE06's, 2.10, but HSE06 can overstate the gaps of such compounds, so either may be the nearer.", "The magnetic cell is twice as large as the crystal's primitive cell. That folds the bands, so the next band can be the same one, brought from another wavevector."], "on_the_method": {"known_error": "We have no test on magnets or on bands as narrow as its electrons', whose masses depend strongly on the functional and the U, and whose real carriers often hop as small polarons."}}, "run_times": {"this_property": ["r²SCAN+U single point with band energies, 5 runs (24 atoms, 128 k-points, spin-polarised): from 26 s (bands at 1 k-point) to 1.9 min (bands at 320 k-points) on 16 vCPUs (AMD EPYC), summing to 5.5 min.", "BoltzTraP2, band interpolation and Boltzmann transport (24 atoms, 12 bands, 313 irreducible k-points): 5 s on 4 vCPUs (AMD EPYC).", "Together these used 88 vCPU-minutes."]}}